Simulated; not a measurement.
{"formula": "CaZnSnO4", "space_group": "Imma", "property": "band gap", "method": {"name": "HSE06, without phonons or spin–orbit coupling, but for the values that name the coupling", "program": "dft", "known_error": "In our tests on 31 oxides and halides of Zn, Cd, Ga, In, Ge, Sn or Sb, HSE06's gap was nearly always narrower than the measured one, by 0.55 eV on average."}, "notes": ["The change that spin–orbit coupling makes to the gap is from HSE06 made self-consistent with it.", "Coordinates of k are in the reciprocal axes of the conventional cell."], "structure": {"cell": {"a": 6.351, "b": 6.358, "c": 9.149}, "sites": [["Ca", "4e", 0, 0.25, 0.6369], ["Zn", "4c", 0.25, 0.25, 0.25], ["Sn", "4a", 0, 0, 0], ["O", "8h", 0, 0.0308, 0.2229], ["O", "8i", 0.2169, 0.25, 0.0046]], "relaxed_in": "r²SCAN", "starting_structure": "a calculated one from the Alexandria database"}, "values": {"band_gap_eV": 3.37, "gap_type": "indirect", "valence_top_at": "zone-boundary point k = (0, 0.5, 0.5)", "conduction_bottom_at": "Γ", "least_direct_gap_eV": 3.43, "least_direct_gap_at": "Γ", "band_gap_with_spin_orbit_eV": 3.37, "least_direct_gap_with_spin_orbit_eV": 3.43}, "ground_state": {"method": "r²SCAN", "program": "dft", "energy_above_hull_meV_per_atom": 94, "band_gap_eV": 2.24, "band_gap_with_spin_orbit_eV": 2.24, "magnetic_order": "none"}, "run_times": {"this_property": ["HSE06 single point with band energies, 2 runs (14 atoms): 11 s (3×3×3 k-mesh, bands at 1 k-point) and 19 s (48 k-points, bands at 2 k-points) on 16 vCPUs (AMD EPYC).", "HSE06+SOC single point with band energies (14 atoms, 3×3×3 k-mesh, bands at 1 k-point): 48 s on 16 vCPUs (AMD EPYC).", "Together these used 21 vCPU-minutes."]}}